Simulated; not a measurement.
{"formula": "LaWO4F", "space_group": "C2/m", "property": "refractive index and optical absorption", "method": {"name": "r²SCAN by independent particles, moved to HSE06's gap, without excitons, local fields, phonons or spin–orbit coupling", "program": "dft", "known_error": "In our tests on 54 crystals with direct gaps over 1.2 eV, it missed the refractive index measured below the gap by 3% on average, while Abbe numbers were about a quarter too high, and absorption near the edge was often only half the measured."}, "notes": ["If p, d or f levels of W form a band edge, spin–orbit coupling mixes them, which can brighten a weak or forbidden transition, though not one that parity forbids, and can shrink the spread between polarisations. r²SCAN misplaces the f levels of La, so the transitions from or to them are unreliable.", "The onsets share the error of HSE06's gap. In our tests on 35 oxides of early transition metals to which it gave over 4 eV, HSE06's gap was always wider than the measured one, mostly an edge of absorption, by 1.0 eV on average.", "Coordinates of k are in the reciprocal axes of the conventional cell.", "The remaining notes are on the crystal's structure and ground state.", "In a wide-gap oxide of Ti, V, Nb, Ta, Mo or W, the gap in r²SCAN is typically 0 to 15% below the measured edge of absorption, by our tests."], "caution": "The crystal's structure or ground state is in some doubt; see the notes after the results.", "values": {"refractive_index_at_long_wavelengths": 1.75, "electronic_permittivity": 3.06, "refractive_index_at_589_nm": 1.78, "refractive_index_at_589_nm_by_polarisation": {"along b": 1.74, "nearly perpendicular to the bc plane": 1.79, "at 7° from c": 1.81}, "birefringence_at_long_wavelengths": 0.061, "birefringence_at_589_nm": 0.065, "abbe_number": 40, "onset_of_direct_absorption_at_1_per_μm_eV": 6.23, "onset_above_band_gap_eV": 0.25, "onset_of_direct_absorption_at_10_per_μm_eV": 6.48, "direct_absorption_at_589_nm_per_μm": 0, "efficiency_of_an_ideal_solar_cell_0.5_μm_thick_by_direct_absorption_percent": 0.0}, "structure": {"cell": {"a": 9.993, "b": 7.692, "c": 7.184, "beta": 107.9}, "sites": [["La", "4i", 0.2053, 0, 0.1124], ["W", "4i", 0.3501, 0, 0.7254], ["F", "4i", 0.0139, 0, 0.826], ["O", "4i", 0.2674, 0, 0.4708], ["O", "4i", 0.4656, 0, 0.2216], ["O", "8j", 0.2039, 0.3187, 0.1583]], "relaxed_in": "r²SCAN", "starting_structure": "a guess, made by putting other elements into a known structure and scaling its cell"}, "ground_state": {"method": "r²SCAN", "program": "dft", "energy_above_hull_meV_per_atom": 39, "magnetic_order": "none"}, "notes_on_the_results": {"notes": ["Every transition is moved up by 1.11 eV, which makes the least direct gap 6.07 eV, as in HSE06. The band gap in HSE06 is 5.98 eV, and without phonons nothing is absorbed between the two.", "The transition across r²SCAN's least direct gap, at the zone-boundary point k = (0, 0, 0.5), is forbidden or nearly so: its Kane energy 2|p|²/m is under 0.01 eV. The first transition at that point whose mean Kane energy is 1 eV or more lies 0.36 eV higher.", "Some polarisation reaches 1 per μm at 6.11 eV, and at 6.36 eV all of them do, a spread of 0.25 eV. The first polarisation lies along b and the last at 11° from c, 90° apart.", "Up to 13 eV, the mean ε₂, smoothed, has peaks of 4.5 at 7.0 eV, 3.8 at 9.9 eV and 3.9 at 11.2 eV.", "The remaining notes are on the crystal's structure and ground state.", "The crystal's relaxation moved far from the starting structure."]}, "run_times": {"this_property": ["HSE06 single point with band energies (14 atoms, 3×3×3 k-mesh, bands at 5 k-points): 12 s on 16 vCPUs (AMD EPYC).", "r²SCAN single point with independent-particle optics, 2 runs (14 atoms, 75 k-points): 23 s (1 k-point for the optics, 65 empty bands) and 4.6 min (86 empty bands) on 4 vCPUs (AMD EPYC).", "Together these used 23 vCPU-minutes."]}}